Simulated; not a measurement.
{"series": "Loss of acac from MMe3(acac) as a radical, in the gas", "what_changes": "the central atom, M", "about": "These values are gathered from the members' own records, and the series may have further members that aren't given here. A pair of members is compared in the methods that have both. The methods disagree on it if two put it in opposite orders, each by more than any stated margin, and it's otherwise too close to tell if one is within that margin. Signs are counted likewise. A percentage is null where the mean size is within the margin. Agreement between methods doesn't show that they're right.", "quantities": [{"quantity": "the reaction's enthalpy at 298 K, in kJ/mol", "methods_and_checks": ["Single points, in Gaussian bases, on PBE0-D3(BJ) structures, with shared vibrational and spin–orbit terms. CCSD(T) is in a triple-zeta basis, with MP2's correction to quadruple zeta. A member may never have been made. The check that follows covers only the members that are marked as within it. On 36 measured main-group bond enthalpies (nearly all to H, halogens or alkyls, and none of them to Ga or In), ωB97M-V is off by a mean of 10 kJ/mol (3.1%), and passes the marks that were set beforehand."], "members": [{"member": "SiMe3(acac)", "ωB97M-V": 415.0, "PBE0-D3(BJ)": 389.4, "r²SCAN-D4": 383.2, "ωB97M(2)": 413.2, "CCSD(T)": 409.9}, {"member": "GeMe3(acac)", "ωB97M-V": 326.1, "PBE0-D3(BJ)": 312.6, "r²SCAN-D4": 308.8, "ωB97M(2)": 333.2, "CCSD(T)": 329.2}, {"member": "SnMe3(acac)", "ωB97M-V": 318.6, "PBE0-D3(BJ)": 306.3, "r²SCAN-D4": 308.2, "ωB97M(2)": 324.5, "CCSD(T)": 318.6}], "agreement": {"margin": 4.0, "all methods": {"on_each_member's_sign": {"agree": 3, "disagree": 0}, "on_each_pair's_order": {"agree": 2, "disagree": 0, "too_close_to_tell": 1}}, "PBE0-D3(BJ) against ωB97M-V": {"on_each_member's_sign": {"agree": 3, "disagree": 0}, "on_each_pair's_order": {"agree": 3, "disagree": 0}, "mean_difference": -17.1, "mean_absolute_difference_as_percent_of_the_mean_size": 4.9, "mean_absolute_difference_in_changes_between_members_as_percent_of_their_mean_size": 13.8}, "r²SCAN-D4 against ωB97M-V": {"on_each_member's_sign": {"agree": 3, "disagree": 0}, "on_each_pair's_order": {"agree": 2, "disagree": 0, "too_close_to_tell": 1}, "mean_difference": -19.8, "mean_absolute_difference_as_percent_of_the_mean_size": 5.6, "mean_absolute_difference_in_changes_between_members_as_percent_of_their_mean_size": 22.2}, "ωB97M(2) against ωB97M-V": {"on_each_member's_sign": {"agree": 3, "disagree": 0}, "on_each_pair's_order": {"agree": 3, "disagree": 0}, "mean_difference": 3.73, "mean_absolute_difference_as_percent_of_the_mean_size": 1.4, "mean_absolute_difference_in_changes_between_members_as_percent_of_their_mean_size": 9.2}, "CCSD(T) against ωB97M-V": {"on_each_member's_sign": {"agree": 3, "disagree": 0}, "on_each_pair's_order": {"agree": 3, "disagree": 0}, "mean_difference": -0.667, "mean_absolute_difference_as_percent_of_the_mean_size": 0.8, "mean_absolute_difference_in_changes_between_members_as_percent_of_their_mean_size": 8.5}}}]}